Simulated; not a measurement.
{"formula": "NbCoRuGa", "space_group": "F-43m", "property": "Mössbauer parameters", "of": {"nucleus": "99Ru"}, "method": {"name": "r²SCAN", "program": "dft", "known_error": "In our tests its isomer shifts missed 11 measured ones by 0.06 mm/s on average, of a range of 1.9."}, "notes": ["The parameters are for atoms at rest. Velocities are for the γ ray of 89.4 keV. The coupling is eQVzz, for the excited level's tabulated quadrupole moment Q of +231 mb (Stone, IAEA, INDC(NDS)-0833, 2021).", "The hyperfine field rests on the calculated magnetic order, leaves out its orbital and dipolar parts, which can be as large, and isn't given as a value. In our tests on two oxides, with parallel spins, it was 0.9 and 2.9 times the measured one.", "The isomer shift is against Ru metal, from the density at the nucleus by a straight line that is fitted to the measured shifts of 11 sites. Four of those are complex ions, which we calculated in salts of our own choice. We haven't compared this nucleus's calculated couplings with measured ones.", "The gradients are those of the magnetic state, whose order, uneven filling of the orbitals or slight distortion can give a site a gradient or an asymmetry that the structure's symmetry forbids.", "The remaining notes are on the crystal's structure and ground state.", "r²SCAN puts the magnetic metals Cr, Fe and Co too low in energy beside many of their compounds, so one that has been made can seem unstable, most of all where that element is among its competing phases.", "r²SCAN can give a metal moments that are too large, or that the real one lacks, and can choose the wrong order."], "structure": {"cell": {"a": 6.075}, "sites": [["Nb", "4a", 0, 0, 0], ["Co", "4c", 0.25, 0.25, 0.25], ["Ru", "4d", 0.75, 0.75, 0.75], ["Ga", "4b", 0.5, 0.5, 0.5]], "relaxed_in": "r²SCAN", "starting_structure": "a calculated one from the Open Quantum Materials Database"}, "values": {"sites": {"Ru": {"isomer_shift_mm_per_s": -0.17, "quadrupole_coupling_mm_per_s": -0.04, "Vzz_1e21_V_per_m2": -0.56, "asymmetry": 0, "Vzz_axis": "along ⟨100⟩", "contact_hyperfine_field_T": null}}}, "ground_state": {"method": "r²SCAN", "program": "dft", "energy_above_hull_meV_per_atom": 67, "magnetic_order": "antiferromagnetic"}, "notes_on_the_results": {"notes": ["At Ru the calculation gives a contact hyperfine field of size 0.9 T.", "By Löwdin's projections, Ru's d orbitals hold 7.45 electrons, and dxy + dx²−y² − (dxz + dyz)/2 − dz² is −0.01, with z along the axis of Vzz. These counts move charge from anions to cations, so they compare only between sites with like neighbours, and to about 0.03 electron. A positive imbalance makes Vzz more positive, but uneven p orbitals, which aren't counted, often outweigh it.", "The structure's symmetry would allow no gradient at Ru, but the magnetic order, or a distortion too slight to be shown, breaks that symmetry."]}, "run_times": {"this_property": ["r²SCAN single point with electric field gradients, 2 runs (8 atoms, spin-polarised): 63 s (1,694 k-points) and 1.9 min (3,528 k-points) on 16 vCPUs (AMD EPYC).", "r²SCAN single point (8 atoms, 768 k-points, spin-polarised): 1.9 min on 4 vCPUs (AMD EPYC).", "Together these used 55 vCPU-minutes."]}}